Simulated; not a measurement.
{"formula": "Ac2O2S", "space_group": "P-3m1", "property": "electric field gradients and quadrupole couplings", "method": {"name": "r²SCAN", "program": "dft", "known_error": "In our tests on 74 crystals, 83 quadrupole couplings of various elements lay typically 10% from the measured ones, and within 25% four times in five, though small ones can be far off."}, "notes": ["The gradients are for atoms at rest. Vzz is the tensor's principal value of largest size. A coupling is the size of eQVzz/h, for the isotope's tabulated quadrupole moment Q (Stone, IAEA, INDC(NDS)-0833, 2021).", "We haven't compared a gradient at Ac with measurement, so the known error doesn't cover it.", "The values leave out spin–orbit coupling.", "The remaining notes are on the crystal's structure and ground state.", "The gap in r²SCAN is typically 20 to 30% too narrow, by our tests."], "structure": {"cell": {"a": 4.212, "c": 7.204}, "sites": [["Ac", "2d", "1/3", "2/3", 0.2795], ["O", "2d", "1/3", "2/3", 0.627], ["S", "1a", 0, 0, 0]], "relaxed_in": "r²SCAN", "starting_structure": "a calculated one from the Alexandria database"}, "values": {"sites": {"Ac": {"Vzz_1e21_V_per_m2": -0.6, "asymmetry": 0.0}, "O": {"Vzz_1e21_V_per_m2": -0.96, "asymmetry": 0.0, "Vzz_axis": "along c (towards a neighbouring Ac)", "isotope": "17O", "quadrupole_coupling_size_MHz": 0.591, "highest_NQR_line_MHz": 0.177}, "S": {"Vzz_1e21_V_per_m2": 1.1, "asymmetry": 0.0, "isotope": "33S", "quadrupole_coupling_size_MHz": 1.84, "highest_NQR_line_MHz": 0.92}}}, "ground_state": {"method": "r²SCAN", "program": "dft", "energy_above_hull_meV_per_atom": 0, "magnetic_order": "none"}, "notes_on_the_results": {"notes": ["By Löwdin's projections, O's p orbital along the axis of Vzz holds 1.63 electrons, and the two across it 1.61 each on average. These counts move charge from anions to cations, so they compare only between sites with like neighbours, and to about 0.03 electron. In our tests an imbalance of under 0.2 electron followed the gradient poorly."]}, "run_times": {"this_property": ["r²SCAN single point with electric field gradients (5 atoms, 375 k-points): 7 s on 4 vCPUs (Intel Xeon).", "r²SCAN single point (5 atoms, 375 k-points): 13 s on 4 vCPUs (Intel Xeon).", "Together these used 80 vCPU-seconds."]}}